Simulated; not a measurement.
{"formula": "ZnCo2O4", "space_group": "Fd-3m", "property": "the gap in a hybrid made for molecules, with unscreened exchange at long range", "method": {"name": "a long-range corrected hybrid, starting from the crystal as relaxed in r²SCAN+U (U = 2.3 eV on Co)", "program": "dft", "settings": {"hybrid": "LC-wPBE"}, "run_in": "LC-ωPBE", "as_run": ["The DFT code calculated the crystal as relaxed in r²SCAN+U, with no atom moved, in LC-ωPBE, which has no exact exchange at short range and 100% at long range, on PBE."], "in_general": "CAM-B3LYP (Yanai et al., 2004) and LC-ωPBE (Vydrov and Scuseria, 2006) lack a crystal's screening. Spin–orbit coupling and zero-point motion are left out. Allowing for those, in our tests CAM-B3LYP's gaps were 1 to 3 eV too wide in semiconductors and main-group oxides, and LC-ωPBE's 4 to 5, reaching 5 and 7 with partly filled d shells. CAM-B3LYP was within about 1 eV in alkali halides and alkaline-earth fluorides. The DFT code gives the levels and the moments. Our own scripts find the band edges, taking levels between the k-mesh's points from a like hybrid of shorter range.", "caveats": ["If this gap lies between the filled and the empty d levels of Co, a hybrid may overstate it, since in pyrite HSE06 sets such levels over 1 eV farther apart than GW does (Zhang and Jiang, 2021, Front. Chem. 9, 747972)."]}, "values": {"band_gap_by_LC-ωPBE_in_eV": 9.22}, "structure": {"origin_choice": 2, "cell": {"a": 8.068}, "sites": [["Zn", "8a", 0.125, 0.125, 0.125], ["Co", "16d", 0.5, 0.5, 0.5], ["O", "32e", 0.2638, 0.2638, 0.2638]], "relaxed_in": "r²SCAN+U (U = 2.3 eV on Co)", "starting_structure": "a calculated one from the Materials Project"}, "notes_on_the_results": {"notes": ["The DFT code calculated the crystal as relaxed in r²SCAN+U, with no atom moved, in LC-ωPBE, which has no exact exchange at short range and 100% at long range, on PBE.", "Band gap (LC-ωPBE): 9.22 eV, indirect, from a point near k = (0.68, 0.68, 0) to X. The least direct gap is 9.35 eV, at X. If this gap lies between the filled and the empty d levels of Co, a hybrid may overstate it, since in pyrite HSE06 sets such levels over 1 eV farther apart than GW does (Zhang and Jiang, 2021, Front. Chem. 9, 747972). r²SCAN+U's own gap is 2.62 eV, and its least direct gap is 2.69 eV. Here k is in the reciprocal axes of the conventional cell."]}, "run_times": {"this_calculation": ["LC-ωPBE single point (14 atoms, 4×4×4 k-mesh): 27 s on 16 vCPUs (AMD EPYC).", "The DFT code, double-range-separated hybrid single point with band energies (14 atoms, 4×4×4 k-mesh, bands at 2 k-points): 27 s on 16 vCPUs (Intel Xeon).", "Together these used 14 vCPU-minutes."]}}